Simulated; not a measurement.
{"formula": "Ti3TaCo4", "space_group": "R-3m", "property": "electric field gradients and quadrupole couplings", "method": {"name": "r²SCAN", "program": "dft", "known_error": "In our tests on 74 crystals, none a known magnet or with a U, 83 quadrupole couplings lay typically 10% from the measured ones, but small ones can be far off, and in four salts with nearly degenerate d orbitals Fe's Mössbauer splittings were mostly 1.6 to 3 times too large."}, "notes": ["The gradients are for atoms at rest. Vzz is the tensor's principal value of largest size. A coupling is the size of eQVzz/h, for the isotope's tabulated quadrupole moment Q (Stone, IAEA, INDC(NDS)-0833, 2021). A site's number counts its element's sites in the structure's order.", "Spin–orbit coupling is left out, which can move the gradients at and beside Ta. In our tests it moved some heavy elements' by next to nothing, and Bi's in Bi₂Se₃ by over half.", "The gradients are those of the magnetic state, whose order, uneven filling of the orbitals or slight distortion can give a site a gradient or an asymmetry that the structure's symmetry forbids. Where it makes a site's atoms differ, the largest is given. An NQR line leaves out the hyperfine field of that order, which would split it.", "The remaining notes are on the crystal's structure and ground state.", "r²SCAN puts the magnetic metals Cr, Fe and Co too low in energy beside many of their compounds, so one that has been made can seem unstable, most of all where that element is among its competing phases.", "r²SCAN can give a metal moments that are too large, or that the real one lacks, and can choose the wrong order."], "caution": "Some of these results are doubtful; see the notes after them.", "values": {"sites": {"Ti1": {"Vzz_1e21_V_per_m2": 0.26, "asymmetry": 0.0, "isotope": "49Ti", "quadrupole_coupling_size_MHz": 1.55, "highest_NQR_line_MHz": 0.332}, "Ti2": {"Vzz_1e21_V_per_m2": -0.01}, "Ta": {"Vzz_1e21_V_per_m2": -0.92, "asymmetry": 0.0, "isotope": "181Ta", "quadrupole_coupling_size_MHz": 70.4, "highest_NQR_line_MHz": 15.1}, "Co1": {"Vzz_1e21_V_per_m2": 0.14, "asymmetry": 0.0, "Vzz_axis": "along c (towards a neighbouring Ti)", "isotope": "59Co", "quadrupole_coupling_size_MHz": 1.42, "highest_NQR_line_MHz": 0.304}, "Co2": {"Vzz_1e21_V_per_m2": -0.11, "asymmetry": 0.0, "Vzz_axis": "along c (along its bonds to Ta and Ti)", "isotope": "59Co", "quadrupole_coupling_size_MHz": 1.08, "highest_NQR_line_MHz": 0.232}}}, "structure": {"cell": {"a": 4.255, "c": 20.848}, "sites": [["Ti", "3a", 0, 0, 0], ["Ti", "6c", 0, 0, 0.251], ["Ta", "3b", 0, 0, 0.5], ["Co", "6c", 0, 0, 0.1244], ["Co", "6c", 0, 0, 0.3744]], "relaxed_in": "r²SCAN", "starting_structure": "a calculated one from the Alexandria database"}, "ground_state": {"method": "r²SCAN", "program": "dft", "energy_above_hull_meV_per_atom": 13, "magnetic_order": "ferromagnetic"}, "notes_on_the_results": {"notes": ["By Löwdin's projections, Co1's d orbitals hold 7.75 electrons, and dxy + dx²−y² − (dxz + dyz)/2 − dz² is −0.01, with z along the axis of Vzz; Co2's d orbitals hold 7.77 electrons, and dxy + dx²−y² − (dxz + dyz)/2 − dz² is +0.01, with z along the axis of Vzz. These counts move charge from anions to cations, so they compare only between sites with like neighbours, and to about 0.03 electron. A positive imbalance makes Vzz more positive, but uneven p orbitals, which aren't counted, often outweigh it.", "At Ti1, Ti2 and Ta, a coarser mesh of k-points may change the gradient by up to a quarter, or by 0.04 × 10²¹ V/m² where it is small.", "At Ti2 the asymmetry comes out as 0.00, and 49Ti's coupling and highest NQR line as 0.065 and 0.014 MHz. Only Vzz is given as a value, and it shows only that the gradient is near zero, since in a metal so small a one may be mostly the k-mesh's noise."]}, "run_times": {"this_property": ["r²SCAN single point with electric field gradients, 2 runs (8 atoms, spin-polarised): 50 s (1,728 k-points) and 69 s (4,000 k-points) on 16 vCPUs (AMD EPYC).", "r²SCAN single point (8 atoms, 864 k-points, spin-polarised): 88 s on 4 vCPUs (AMD EPYC).", "Together these used 38 vCPU-minutes."]}}